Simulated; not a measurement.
{"formula": "RbYHgS3", "space_group": "Cmcm", "property": "effective masses", "method": {"name": "r²SCAN+rVV10 without spin–orbit coupling or phonons, as the bare bands' conductivity masses, averaged over each edge's carriers at 300 K", "program": "The DFT code and BoltzTraP2 26.3.1", "known_error": "In our tests against HSE06 with spin–orbit coupling, r²SCAN's mean masses were 8% off for the electrons of 12 semiconductors and 13% off for the holes of nine, which were mostly too light."}, "notes": ["A carrier's mass is the harmonic mean over directions.", "The distance to the next band is the least at one k-point, among the states within 0.1 eV of the edge.", "Spin–orbit coupling on its heavy atoms can change the masses markedly.", "The remaining notes are on the crystal's structure and ground state.", "The gap in r²SCAN+rVV10 is typically 20 to 30% too narrow, by our tests."], "values": {"electron_mass_mₑ": 0.37, "electron_masses_by_direction_mₑ": {"along c": 0.3, "along a": 0.33, "along b": 0.56}, "electron_density_of_states_mass_mₑ": 0.36, "effective_density_of_conduction_states_at_300_K_per_cm3": 5.5e+18, "conduction_bottom_at": "Γ", "distance_to_the_next_conduction_band_eV": 0.83, "hole_mass_mₑ": 1.4, "hole_masses_by_direction_mₑ": {"along a": 0.88, "along b": 1.8, "along c": 2.1}, "hole_density_of_states_mass_mₑ": 2.0, "effective_density_of_valence_states_at_300_K_per_cm3": 7.3e+19, "valence_top_at": "Γ", "distance_to_the_next_valence_band_eV": 0.0}, "structure": {"cell": {"a": 4.095, "b": 14.645, "c": 10.637}, "sites": [["Rb", "4c", 0, 0.2633, 0.25], ["Y", "4a", 0, 0, 0], ["Hg", "4c", 0, 0.5557, 0.25], ["S", "4c", 0, 0.9412, 0.25], ["S", "8f", 0, 0.3748, 0.5398]], "relaxed_in": "r²SCAN+rVV10", "starting_structure": "a calculated one from the Open Quantum Materials Database"}, "ground_state": {"method": "r²SCAN+rVV10", "program": "dft", "energy_above_hull_meV_per_atom": 33, "magnetic_order": "none"}, "run_times": {"this_property": ["r²SCAN+rVV10 single point with band energies, 6 runs (12 atoms, 48 k-points): from 9 s (bands at 42 k-points) to 19 s (bands at 320 k-points) on 16 vCPUs (Intel Xeon), summing to 89 s.", "BoltzTraP2, band interpolation and Boltzmann transport (12 atoms, 5 bands, 544 irreducible k-points): 9 s on 4 vCPUs (AMD EPYC).", "Together these used 24 vCPU-minutes."]}}